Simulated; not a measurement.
{"material": "amorphous As₂₉Ge₁₀In₉Se₅₂", "nominal_atomic_percent": {"As": 29.0, "Ge": 10.0, "In": 9.0, "Se": 52.0}, "how_its_cells_were_made": "A learned potential (a NEP) cooled 6 melts of about 100 atoms (starting temperature 1200 K) at 0.7 K/ps, under 0.3 GPa, and another, PET-MAD, annealed them. VASP, in r²SCAN+rVV10 without spin, then relaxed each glass's atoms and volume at 0 K. The melts were cooled under a load, which was chosen to bring six trial glasses near their measured densities. So fast a quench leaves more disorder than a real glass has, and the composition may really crystallise or unmix.", "cell": "Number 5 of 6. One cell's values scatter about the glass's.", "atoms_in_the_cell": {"As": 29, "Ge": 10, "In": 9, "Se": 52}, "structure": {"method": "A learned potential's quench, last relaxed in r²SCAN+rVV10 by our DFT code.", "cubic_cell_side_angstrom": 14.285, "positions_angstrom": {"As": [[11.17, 2.4, 11.99], [8.72, 3.21, 1.68], [11.52, 0.74, 8.78], [12.52, 0.51, 13.06], [12.61, 9.58, 13.17], [10.51, 3.94, 9.61], [0.84, 7.66, 5.14], [9.23, 0.96, 7.71], [12.33, 1.57, 2.05], [8.48, 3.91, 4.25], [4.26, 13.07, 1.35], [10.17, 8.91, 7.74], [11.28, 13.14, 11.53], [0.95, 12.49, 11.74], [1.48, 1.15, 3.99], [6.37, 0.51, 10.55], [12.11, 5.58, 10.59], [8.95, 7.31, 9.29], [14.05, 9.54, 2.2], [11.09, 3.77, 2.03], [13.48, 6.73, 6.74], [10.75, 0.99, 3.82], [1.03, 7.5, 1.44], [1.83, 8.18, 13.44], [8.6, 0.91, 2.6], [0.41, 10.43, 14.26], [10.91, 3.37, 4.49], [4.16, 12.24, 10.32], [3.27, 7.81, 2.46]], "Ge": [[3.96, 12.56, 3.76], [4.63, 6.86, 7.83], [4.45, 3.17, 8.69], [7.73, 8.17, 5.15], [1.63, 4.17, 6.21], [3.92, 5.83, 1.24], [6.29, 8.02, 0.07], [3.87, 2.4, 0.57], [7.14, 11.36, 3.18], [4.61, 8.72, 10.72]], "In": [[0.76, 11.89, 5.31], [4.57, 4.91, 11.81], [7.59, 4.15, 6.98], [2.31, 1.44, 11.66], [9.68, 9.02, 2.24], [12.77, 11.18, 7.97], [7.93, 14.26, 13.17], [10.94, 12.93, 5.32], [1.65, 9.07, 8.42]], "Se": [[0.29, 0.21, 10.61], [6.51, 12.52, 9.84], [1.16, 11.63, 7.99], [0.43, 12.8, 14.14], [12.75, 13.85, 7.14], [13.4, 8.35, 8.51], [13.16, 11.35, 11.18], [3.99, 3.86, 6.43], [6.24, 6.47, 5.85], [12.53, 10.74, 5.33], [5.46, 2.87, 13.2], [14.18, 13.71, 3.62], [10.31, 7.07, 11.28], [1.71, 1.93, 14.13], [2.89, 8.27, 6.29], [7.48, 1.76, 4.59], [3.65, 3.86, 2.44], [4.31, 10.6, 12.09], [5.15, 0.96, 8.41], [5.05, 0.92, 2.0], [12.51, 4.31, 12.6], [0.46, 2.13, 5.97], [2.59, 5.65, 13.48], [5.59, 9.1, 8.65], [2.62, 3.6, 10.19], [10.54, 10.71, 9.23], [8.84, 13.08, 6.86], [4.31, 9.25, 0.78], [1.26, 5.51, 4.24], [6.1, 12.63, 4.86], [6.11, 4.6, 9.61], [12.1, 8.35, 1.3], [13.93, 7.78, 12.31], [9.95, 5.65, 7.82], [8.72, 0.9, 10.07], [2.51, 10.69, 3.79], [3.04, 14.15, 5.32], [12.24, 2.98, 8.26], [11.17, 14.26, 0.68], [4.04, 13.84, 12.12], [0.67, 5.33, 8.03], [2.59, 7.56, 10.33], [9.18, 2.61, 13.25], [8.39, 9.06, 14.22], [6.29, 5.9, 1.05], [6.39, 12.03, 1.0], [6.37, 9.12, 3.44], [9.65, 7.25, 4.12], [8.23, 9.89, 6.66], [9.51, 11.54, 3.04], [9.84, 12.15, 13.04], [6.1, 7.29, 12.0]]}}, "density": {"method": "The volume that VASP's r²SCAN+rVV10 gave after the learned potential's quench.", "known_error": "It was about 4% under the measured density in 32 chalcogenide glasses and films.", "g_per_cm3": 4.58}, "thermal_conductivity": {"method": "Calculated by the harmonic theory of Allen and Feldman, in r²SCAN+rVV10 without spin, by our plane-wave PAW DFT code. That relaxed the cell's atoms again at its volume, to 0.003 eV/Å, and found its force constants by perturbation theory, at 300 eV and Γ. They were interpolated to 4×4×4 wavevectors, with the long-ranged forces of the Born charges. A mode's diffusivity sums its couplings to the others by the heat flux, and we gave that sum's delta function a Gaussian's standard deviation of 0.4 meV, which is four spacings of the lower half of the modes. The modes have Bose–Einstein statistics, and the structure is frozen at every temperature. Anharmonicity, the long free paths of sound waves, any electrons' heat and a film's interfaces are left out.", "known_error": "It usually reads low, and it failed its check on changes. For about 35 chalcogenide glasses and films at room temperature, it gave a median of about 0.75 of the measured value, and 0.6 to 1.15 for eight in ten. Most bulk selenides read about 0.7, as did Ge₂Sb₂Te₅, the best-measured film, while one laboratory's films and two Te-rich glasses mostly read high. It followed the changes among bulk Ge–Ga–Se glasses, but among like tellurides it did worse than assuming none. Other temperatures are unchecked, and many such glasses soften or crystallise below 600 K.", "at_300_k_w_per_m_k": 0.151, "along_x_y_and_z_at_300_k_w_per_m_k": [0.131, 0.181, 0.14], "by_temperature_w_per_m_k": {"100 K": 0.135, "150 K": 0.144, "200 K": 0.148, "250 K": 0.15, "300 K": 0.151, "400 K": 0.152, "500 K": 0.152, "600 K": 0.153}}, "dielectric_response": {"method": "Perturbation theory in r²SCAN+rVV10 by our DFT code, on one shifted k-point, with the ions' part from the harmonic modes at Γ. One soft mode can dominate that part in a cell.", "known_error": "These weren't checked against measurements, and defect levels in a quenched cell's gap can inflate them. In 99 chalcogenide cells the electronic constant was a median 6% above that of a method in VASP, and the static one 9%. In this cell, the program warned that the k-points may be too few for this response.", "electronic_dielectric_constant": 8.86, "static_dielectric_constant": 17.3, "mean_born_charges_e": {"As": 1.04, "Ge": 2.6, "In": 2.87, "Se": -1.58}}, "run_times": ["r²SCAN+rVV10 relaxation, perturbation theory with a field and Allen–Feldman sums in our DFT code (100 atoms): 1,164 s on 16 vCPUs (AMD EPYC)."]}